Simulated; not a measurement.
{"what": "Modifying a surface, as before an etch: added Cl, on bare Ru(0001)", "coverage": "6 Cl atoms in the cell, which is 7.9 per nm², or 1/2 for each (1×1) cell of the unreconstructed face", "series": "The coverage changes, through 1, 3, 4, 6, 9 and 12 in the cell.", "method": "Plane-wave PAW DFT in our DFT code, with a smooth cutoff centred on 570 eV, a shifted 4×4 mesh, a dipole correction, and Gaussian smearing of 0.2 eV, extrapolated to zero. Slabs and gases were relaxed in r²SCAN+rVV10. RPBE and rev-vdW-DF2 are single points on the r²SCAN+rVV10 structures and lattice, and of those only rev-vdW-DF2 has dispersion. The cell keeps the untreated lattice, so a modified layer can be strained. Energies have no zero-point, thermal or spin–orbit terms, and none is a barrier. Each slab's energy had a search for lower electronic states, spin-polarised ones included. Each gas is the lowest of a few shapes, in each functional's own lowest spin, which needn't be the measured ground state.", "starting_surface": "Ru₆₀, over 75.6 Å². The slab was cut from the bulk crystal, with 5 atomic layers. The lowest 2 are held at the bulk's places.", "search": "Basin hopping with short anneals, on the learned potentials PET-MAD-XS and PET-MAD-S (1.6), which have no spin, tried 12,590 structures, with the added atoms on the surface, in its bonds and beneath it. The lowest structures at a lower coverage (repeated at other sites) and with other added elements were also tried here, first on a learned potential. The surface's own atoms could move, but none was added or lost. A structure didn't count if a molecule had come off, if two like added atoms had bonded, if one lay among the held atoms, or if it stood over 6 Å above the starting top. DFT calculated 16 of them and relaxed 15, with PET-MAD-S choosing the optimiser's steps. DFT ranked them without spin, apart from the few that had a search for lower states. The lowest in this cell needn't be the real surface's form, nor one that it can reach.", "known_errors": "This kind's check against measurements passed for structures, and missed for energies and levels. In r²SCAN+rVV10, 25 bond lengths of adatoms on metals, Si and Ge were off by a mean 1.3% (0.03 Å), and the commonest site was right in all 30 layers, though for I on Ni(100) the lowest structure was a rebuilt one, and not the measured overlayer. It overbound H, O, Cl and I on metals by a mean 12% of the bond to the free atom (0.41 eV in 14 cases, against a mark of 8%), and by 28% in the four with a halogen. On those 14, rev-vdW-DF2 erred by 12% and RPBE by 5%. They take the lowest calculated coverage, which can be below the measured one. In r²SCAN+rVV10, eight changes of a work function, ionisation energy or electron affinity were off by a mean 38% (0.51 eV, against a mark of 25%), and 11 of 12 measured signs were right. The largest error was 87% (2.6 eV), for O on diamond, where the search found a rebuilt layer that the real surface needn't have. Against nine measured enthalpies of reactions among main-group gases, the bare electronic energies were off by a mean 2% (0.16 eV) in r²SCAN+rVV10, 8% in RPBE, 5% in rev-vdW-DF2 and 2% in HSE06. Against four of tungsten's fluorides, which also lack spin–orbit coupling, r²SCAN+rVV10 overbound by a mean 7% (0.9 eV). Removal energies haven't been checked against measurements, and aren't etch rates. They can jump by several eV between coverages, with how well the hole heals. Of about 1,600 whose remaining atoms another calculation also reached, a fifth were over 10% lower with the rest in its lowest known form. RPBE's removal energies can be far below the others'. In one test each on Si, TiN and HfO₂, relaxing the slabs in RPBE at its own volume raised them by 1, 5 and 19% (up to 0.65 eV), which closed under a fifth of that difference. A second search, twice as hard and from another seed, ended over 0.05 eV a cell above or below the first in 3 of 78 plain overlayers, and in 33 of 76 rebuilt layers. Those 33 differed by a median 3% of the mean reaction energy (0.04 eV), and four by over 10%. On the same structures and one k-point, VASP differed from our DFT code by a mean 0.7% in both 173 reaction energies (0.01 eV) and 100 removal energies (0.03 eV). We relaxed two coverages of N on this face again in r²SCAN+rVV10, on a slab with two more free layers. That raised their mean energies from N₂ by 7 and 18% (0.10 and 0.03 eV), and moved their changes of the work function by under 10%.", "lowest_structure_in_r²SCAN+rVV10": "The added atoms lie on the surface, and break none of its back bonds.", "reaction_energies_eV (negative is downhill)": [{"reaction": "1/2 Cl₂(g) → Cl(surface)", "mean_from_the_starting_surface": {"r²SCAN+rVV10": -2.48, "RPBE": -1.67, "rev-vdW-DF2": -2.23}, "methods_on_its_sign": "they agree", "mean_from_4_to_6_in_the_cell": {"r²SCAN+rVV10": -1.74, "RPBE": -0.91, "rev-vdW-DF2": -1.54}}, {"reaction": "Cl(g) → Cl(surface)", "mean_from_the_starting_surface": {"r²SCAN+rVV10": -3.79, "RPBE": -2.96, "rev-vdW-DF2": -3.65}, "methods_on_its_sign": "they agree"}, {"reaction": "HCl(g) → Cl(surface) + 1/2 H₂(g)", "mean_from_the_starting_surface": {"r²SCAN+rVV10": -1.52, "RPBE": -0.76, "rev-vdW-DF2": -1.37}, "methods_on_its_sign": "they agree"}], "taking_off_an_atom": {"about": "The energy to take one atom of the surface into the gas, alone or with ligands from within 5 Å. PET-MAD-S ranked up to 12 unlike atoms that have enough within that reach, mostly with only their own and the nearest others, and DFT relaxed what the easiest of those left behind. That had no further search, so each value is an upper bound on its reaction's energy in this cell. A lone atom was taken from a modified site. Bonds and moves are net changes, since a like atom can drop into the hole. Only these products were tried.", "from_this_surface": [{"leaves_as": "Ru(g)", "its_unpaired_electrons_in_r²SCAN+rVV10": 4, "energy_eV": {"r²SCAN+rVV10": 7.79, "RPBE": 6.86, "rev-vdW-DF2": 8.22}, "methods_on_the_sign": "they agree", "bonds_cut": {"Ru–Ru": 9, "Ru–Cl": 1}, "net_bonds_gained_by_the_rest": {"Ru–Cl": 1}, "atoms_tried": 10, "largest_move_of_the_rest_Å": 0.73}, {"leaves_as": "RuCl₃(g)", "its_unpaired_electrons_in_r²SCAN+rVV10": 3, "energy_eV": {"r²SCAN+rVV10": 7.35, "RPBE": 4.59, "rev-vdW-DF2": 7.24}, "methods_on_the_sign": "they agree", "bonds_cut": {"Ru–Ru": 9, "Ru–Cl": 6}, "net_bonds_gained_by_the_rest": {"Ru–Cl": 1}, "its_ligands": "It had 1 of its 3 ligands, and took 2 from other atoms.", "atoms_tried": 12, "largest_move_of_the_rest_Å": 1.39}, {"leaves_as": "RuCl₄(g)", "its_unpaired_electrons_in_r²SCAN+rVV10": 4, "energy_eV": {"r²SCAN+rVV10": 8.84, "RPBE": 5.39, "rev-vdW-DF2": 8.25}, "methods_on_the_sign": "they agree", "bonds_cut": {"Ru–Cl": 8, "Ru–Ru": 9}, "its_ligands": "It had 1 of its 4 ligands, and took 3 from other atoms.", "atoms_tried": 12, "largest_move_of_the_rest_Å": 1.21}], "from_the_starting_surface": [{"leaves_as": "Ru(g)", "its_unpaired_electrons_in_r²SCAN+rVV10": 4, "energy_eV": {"r²SCAN+rVV10": 8.33, "RPBE": 7.4, "rev-vdW-DF2": 8.71}, "methods_on_the_sign": "they agree", "bonds_cut": {"Ru–Ru": 9}, "atoms_tried": 1, "largest_move_of_the_rest_Å": 0.05}]}, "the_modified_layer": {"about": "All in r²SCAN+rVV10, as means over each group. For the surface's own atoms, two numbers are the values before and after the modification. Bonds are judged by distance. A back bond joins two of the starting surface's atoms, other than H and terminal groups, and counts as broken once it's 25% longer or another atom has gone into it. ICOHP (more negative for a stronger covalent bond, and not a bond energy) and the bond order ICOBI come from our DFT code's own, still provisional projection, and compare only between bonds of the same elements. Bader's charges are left out where their basins are in doubt. Löwdin's depend on the projection, and show only trends.", "added_atoms": [{"atoms": "3 Cl, bonded to 2 Ru", "height_over_those_Å": 2.03, "Bader_charge_e": -0.46, "Löwdin_charge_e": -0.28, "Cl–Ru": {"length_Å": 2.447, "range_Å": [2.34, 2.6], "ICOHP_eV": -2.14, "ICOBI": 0.32}}, {"atoms": "2 Cl, bonded to 3 Ru, in an fcc hollow", "height_over_those_Å": 1.98, "Bader_charge_e": -0.46, "Löwdin_charge_e": -0.25, "Cl–Ru": {"length_Å": 2.535, "range_Å": [2.39, 2.81], "ICOHP_eV": -1.69, "ICOBI": 0.24}}, {"atoms": "1 Cl, bonded to 3 Ru, in an hcp hollow", "height_over_those_Å": 1.94, "Bader_charge_e": -0.45, "Löwdin_charge_e": -0.21, "Cl–Ru": {"length_Å": 2.488, "range_Å": [2.43, 2.58], "ICOHP_eV": -1.8, "ICOBI": 0.26}}], "lowest_and_highest_added_atom_over_the_starting_top_Å": [1.94, 2.08], "mean_distance_to_the_nearest_like_added_atom_Å": {"Cl": 3.29}, "the_surface's_atoms": [{"atoms": "9 Ru, bonded to 1 Cl of the added atoms", "rise_Å": -0.02, "Bader_charge_e": [-0.06, 0.17], "change_of_Löwdin_charge_e": 0.14, "back_bonds_an_atom": {"before": 9.0, "kept": 9.0}, "kept_back_bonds": {"to": "Ru", "length_Å": [2.656, 2.649], "ICOHP_eV": [-1.57, -1.51], "ICOBI": [0.358, 0.336]}}, {"atoms": "3 Ru, bonded to 2 Cl of the added atoms", "rise_Å": 0.06, "Bader_charge_e": [-0.06, 0.23], "change_of_Löwdin_charge_e": 0.16, "back_bonds_an_atom": {"before": 9.0, "kept": 9.0}, "kept_back_bonds": {"to": "Ru", "length_Å": [2.656, 2.678], "ICOHP_eV": [-1.57, -1.41], "ICOBI": [0.358, 0.32]}}], "broken_back_bonds_in_the_cell": 0}, "levels_eV": {"work_function_before_and_after": {"r²SCAN+rVV10": [5.08, 5.48], "RPBE": [4.8, 5.19], "rev-vdW-DF2": [5.23, 5.49]}, "its_change": {"r²SCAN+rVV10": 0.4, "RPBE": 0.39, "rev-vdW-DF2": 0.26}}, "other_structures": {"others_that_r²SCAN+rVV10_relaxed_to_within_0.01_to_0.2_eV_a_cell": 5, "some_with_other_sites_or_bonds (which needn't be the next lowest)": [{"r²SCAN+rVV10_energy_above_this_one_eV_a_cell": 0.03, "added_atoms": "2 Cl bonded to 3 Ru, in an fcc hollow; 2 Cl bonded to 3 Ru, in an hcp hollow; 1 Cl bonded to 1 Ru; 1 Cl bonded to 2 Ru. Broken bonds of the surface's own: 0."}, {"r²SCAN+rVV10_energy_above_this_one_eV_a_cell": 2.41, "added_atoms": "5 Cl bonded to 3 Ru; 1 Cl bonded to 2 Ru. Broken bonds of the surface's own: 6."}]}, "structure": {"about": "Relaxed in r²SCAN+rVV10, in Cartesian Å, and without its 36 deepest atoms.", "cell": [[9.343, 0.0, 0.0], [-4.671, 8.091, 0.0], [0.0, 0.0, 28.0]], "added": ["Cl -0.01 1.98 12.53", "Cl 6.51 3.68 12.50", "Cl 3.20 6.73 12.49", "Cl -2.69 7.02 12.45", "Cl 0.19 5.42 12.39", "Cl 3.97 1.55 12.39"], "others": ["Ru 7.76 2.66 10.58", "Ru 3.08 0.04 10.50", "Ru -1.55 5.40 10.46", "Ru 0.83 4.07 10.45", "Ru 3.15 5.42 10.44", "Ru 3.12 2.72 10.43", "Ru 3.12 8.05 10.43", "Ru 5.43 1.33 10.43", "Ru 0.79 6.73 10.42", "Ru 5.47 4.05 10.41", "Ru -3.89 6.76 10.40", "Ru 0.76 1.37 10.40", "Ru -0.78 4.03 8.44", "Ru -0.78 6.75 8.43", "Ru 6.24 2.69 8.41", "Ru 1.56 5.38 8.41", "Ru 6.24 0.01 8.40", "Ru 8.56 1.35 8.40", "Ru 6.23 5.39 8.39", "Ru 1.57 2.70 8.39", "Ru 3.89 4.04 8.39", "Ru 1.56 0.00 8.38", "Ru 3.89 1.35 8.38", "Ru 3.88 6.75 8.37"]}, "run_times": ["r²SCAN+rVV10 relaxation of the starting surface in our DFT code, with other functionals' single points (60 atoms): 1,466 s on 16 vCPUs (AMD EPYC).", "r²SCAN+rVV10 relaxations of a gas in our DFT code, with other functionals' single points, 7 runs (1 to 5 atoms): 29 to 2,336 s each on 8 vCPUs (AMD EPYC).", "relaxations with the treatment undone, on the learned potential PET-MAD-S (1.6): 13 s on 32 vCPUs (Intel Xeon 6975P-C).", "r²SCAN+rVV10 relaxations of the surfaces that products leave behind, in our DFT code, with other functionals' single points, 2 runs (59 to 65 atoms): 719 to 3,982 s each on 32 vCPUs (AMD EPYC).", "basin hopping on the learned potentials PET-MAD-XS and PET-MAD-S (1.6), 2 runs (66 atoms): 748 to 896 s each on 16 vCPUs (AMD EPYC).", "r²SCAN+rVV10 relaxations of a coverage's candidates in our DFT code, with other functionals' single points (66 atoms): 6,836 s on 32 vCPUs (AMD EPYC).", "relaxations with a learned potential, and not DFT, 2 runs (66 atoms): 1 to 2 s each on one shared H100."]}